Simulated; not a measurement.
{"formula": "NaInSnS4", "space_group": "I-4", "property": "point defect", "of": {"defect": "interstitial H"}, "method": {"name": "r²SCAN+rVV10 supercell at one k-point, searched from several starting structures in PBEsol, corrected for its size, and set against HSE06's band edges", "program": "VASP 6.6.1, with our DFT code for the band edges and the permittivity, and pydefect 0.10.1 for the correction"}, "notes": ["Charges from +1 to −1 were calculated, in a supercell of 56 atoms whose images lie 12.8 Å apart. There, at one mean-value k-point, away from Γ, VASP relaxed ten defect structures with PBEsol, and then, with r²SCAN+rVV10, the best at each charge that the defect held. A relaxation stops, often at its first step in the second functional, once it is predicted to gain under 4 meV more in the first or 8 meV in the second, and that gain is counted. One that runs out of steps may have up to 50 meV left. The size correction (after Kumagai and Oba) uses a static permittivity of 7.5 to 9.8 by axis.", "Only its likeliest places were calculated, so a lower one may have been missed. Only the nearest neighbours are listed, so longer bonds may be left out. HSE06 often makes so wide a gap too narrow, by a few tenths of an eV or, in the widest, by over 2 eV, so levels may lie further from one edge or both than is given, and one just inside the true gap may be missed. The edges' error also passes into the formation energies of charged states, and of those with a shallow or localised carrier.", "The remaining notes are on the crystal's structure and ground state.", "The gap in r²SCAN+rVV10 is typically 20 to 30% too narrow, by our tests."], "caution": "Some of these results are doubtful; see the notes after them.", "values": {"host_band_gap_eV": 3.17, "stable_charges": null, "transition_levels": [{"charges": "+1/0", "above_valence_band_eV": null, "below_conduction_band_eV": null}, {"charges": "0/-1", "above_valence_band_eV": null, "below_conduction_band_eV": null}], "formation_energy_with_fermi_level_at_valence_band_top_eV": {"+1": -0.84, "0": null, "-1": 4.06}, "formation_energy_with_fermi_level_in_mid_gap_eV": null, "growth_for_these_energies": {"favours_the_defect": "most", "chemical_potentials_from_elements_at_0_K_eV": {"H": -0.71}, "in_equilibrium_with": ["H₂ gas at 1000 K and 1 bar"]}, "unpaired_electrons": {"+1": 0, "0": 1, "-1": 0}}, "structure": {"cell": {"a": 6.399, "c": 8.996}, "sites": [["Na", "2a", 0, 0, 0], ["In", "2c", 0, 0.5, 0.25], ["Sn", "2b", 0, 0, 0.5], ["S", "8g", 0.2242, 0.2227, 0.3563]], "relaxed_in": "r²SCAN+rVV10", "starting_structure": "a calculated one from the Alexandria database"}, "ground_state": {"method": "r²SCAN+rVV10", "program": "our DFT code", "energy_above_hull_meV_per_atom": 81, "magnetic_order": "none"}, "notes_on_the_results": {"notes": ["Aligned by the mean electrostatic potential, HSE06's valence-band top lies 0.39 eV below r²SCAN+rVV10's, and its conduction-band bottom 0.19 eV above r²SCAN+rVV10's, whose gap is 2.60 eV with the supercell's settings. These values leave out spin–orbit coupling, which hardly changes the ground state's gap. Unless it is said below, a deep level stays put while those edges move, so its depth changes by that edge's shift.", "The charges' crossing (+1/−1) lies 2.45 eV above the valence-band top.", "At a charge of +1, it has 1 S at 1.36 Å. At a charge of −1, it has 1 In at 1.75 Å. At a charge of 0 the defect has the localised electron. 38% of its orbital is on one Sn, with 50% in all on four S nearby. The Sn's 4 bonds to S, of 2.37 to 2.54 Å, lengthen by between 0.09 and 0.26 Å. The Sn moves 0.50 Å relative to those neighbours.", "The following capture's numbers are only for information, and aren't settled, since the energy of one of its two charges isn't. At a charge of 0 the defect can capture a hole from the valence-band top, which frees 2.17 eV. The atoms then move, by 11.7 amu^½ Å in mass-weighted distance, and give 1.07 eV to phonons, so the emission peaks at 1.10 eV. Of that relaxation, 0.12 eV is the correction for the cell's size, mostly for the ions' polarisation beyond it. The motion and its forces are only those within the cell. By the forces that set off that motion, the phonons' mean energy is 23 meV, and so the Huang–Rhys factor is 46. That makes the band 0.37 eV wide at half its height in the cold, and 0.57 eV at 300 K. The two states' parabolas cross 0.28 eV up, which is the classical barrier to capture without light. Any error in HSE06's gap passes into these energies.", "At a charge of −1 at least one starting structure didn't settle, or rearranged the whole cell, and is left out.", "At a charge of 0 the electron is loosely trapped. In our tests such ones came out up to 1.1 eV deeper than in HSE06, so that charge's energy and levels aren't settled. That charge may be the lowest in mid-gap, so the energy there isn't settled.", "These numbers aren't settled, and are only for information. The charges that came out stable are +1, 0 and −1. With the Fermi level at the valence-band top, the formation energy came out at 1.33 eV at a charge of 0. A localised carrier's energy is from an orbital of the distorted cell without it, and moves with its band edge from r²SCAN to HSE06. Counted from the valence-band top, the runs put the level (+1/0) at 2.17 eV and the level (0/−1) at 2.73 eV. In mid-gap the formation energy came out at 0.75 eV.", "H₂ is taken as no richer than at 1000 K and 1 bar, and all else is at 0 K. Steam and hydrogen's other gaseous compounds are counted only as solids at 0 K, so in a crystal that hydrogen reduces easily the true formation energy is higher. With the Fermi level less than 0.84 eV above the valence-band top its energy is below zero, so it would form until it had pushed the Fermi level back.", "The remaining notes are on the crystal's structure and ground state.", "The crystal lies 81 meV per atom above another structure of this formula, one from our own calculations in space group P2/m."], "on_the_method": {"known_error": "This sort of defect wasn't checked systematically, but donors' levels deeper than 0.1 eV were 0.4 eV from measured ones on average, and anion vacancies' 0.6 eV; formation energies were 0.5 eV off for Schottky and Frenkel pairs, nearly all in halides, and a like calculation of neutral oxygen vacancies was 0.8 eV off."}}, "run_times": {"this_property": ["Our DFT code, r²SCAN single point, 2 runs (7 atoms): 8 s (4×4×4 k-mesh) and 12 s (192 k-points) on 4 vCPUs (Intel Xeon).", "Our DFT code, r²SCAN single point with band energies, 3 runs (7 atoms): from 6 s (4×4×4 k-mesh, bands at 3 k-points) to 17 s (4×4×4 k-mesh, bands at 75 k-points) on 4 vCPUs (Intel Xeon), summing to 31 s.", "Our DFT code, HSE06 single point with band energies (7 atoms, 4×4×4 k-mesh, bands at 2 k-points): 33 s on 16 vCPUs (Intel Xeon).", "Our DFT code, r²SCAN DFPT Γ-point phonons, permittivity and Born charges with their ground state (7 atoms, 75 k-points, further k-points of its own for the field's response): 21 s on 16 vCPUs (Intel Xeon).", "pydefect, finite-size charge corrections, 14 runs: 2 to 3 s each on 4 vCPUs (AMD EPYC), summing to 35 s.", "Its runs, timed or not, include those on the perfect crystal, and any on an element, but not those behind its hull of competing phases."]}}